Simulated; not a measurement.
{"formula": "Hf4PdC3", "space_group": "R-3m", "property": "orbital make-up of the electronic states", "method": {"name": "r²SCAN, with Löwdin's projections of the states", "program": "our DFT code", "known_error": "In our tests on 61 crystals, our DFT code and VASP agreed within 0.05 eV on a centre and 1 point on a share nine times in ten, but another choice of orbitals often changes a share by 10 to 60% of itself, and typically moves a centre by 0.1 eV, or by 0.3 for an early metal's d and 0.7 for a metal's p."}, "notes": ["Our DFT code projects the states on free atoms' orbitals, made orthogonal by Löwdin's method, and our own script averages over energy, so counts and shares are approximate.", "A shell's centre is the mean energy of the middle 80% of its filled states, over all its element's atoms, and its marks are the means around their 10% and 90% points. Its count includes its share of the bonds, so a formally empty shell has one too.", "Energies are from the Fermi level, and states are counted down to −12 eV, or −17 for Hf 5d and C 2p. A shell may have gaps between its marks, so its centre is a mean and needn't be a level. Weight in a distant band can pull a mark far out, and the centre too.", "Densities of states are of both spins, and are converged to about 5%, except beside narrow peaks and in dips. Those at the Fermi level are averaged over about 0.1 eV, so beside a steep edge they take in its tail.", "The rest of the states lies in shells that aren't named, such as most elements' outer s, or in no orbital, as between the atoms. Most metals' empty p shells aren't projected on, so their neighbours' counts and shares take in part of that weight.", "These states are calculated without spin–orbit coupling, which would split Hf 5d."], "values": {"filled_shells": {"Hf 5d": {"electrons_per_atom": 2.8, "centre_eV": null, "lower_mark_eV": null, "upper_mark_eV": -0.8}, "Pd 4d": {"electrons_per_atom": 9.2, "centre_eV": -3.54, "lower_mark_eV": -4.5, "upper_mark_eV": -2.2}, "C 2p": {"electrons_per_atom": 3.3, "centre_eV": -3.41, "lower_mark_eV": -5.4, "upper_mark_eV": -2.0}}, "states_at_the_fermi_level_per_eV_per_atom": 0.37, "mean_states_per_eV_per_atom_in_ranges_from_the_fermi_level": {"−1.5 to 0 eV": 0.26, "−0.3 to 0 eV": 0.24, "0 to 0.3 eV": 0.43, "0 to 1.5 eV": 0.36}, "shares_at_the_fermi_level_percent": {"Hf 5d": 58, "Pd 4d": 9, "C 2p": 8, "the rest": 25}, "states_at_the_fermi_level_per_eV_per_atom_of_its_element": {"Hf 5d": 0.43, "Pd 4d": 0.26, "C 2p": 0.081}}, "structure": {"cell": {"a": 3.277, "c": 36.449}, "sites": [["Hf", "6c", 0, 0, 0.1311], ["Hf", "6c", 0, 0, 0.3922], ["Pd", "3a", 0, 0, 0], ["C", "3b", 0, 0, 0.5], ["C", "6c", 0, 0, 0.2416]], "relaxed_in": "r²SCAN", "starting_structure": "a calculated one, made by putting other elements into a structure from the Materials Project or the Crystallography Open Database and relaxing it with the learned potential PET-OMat"}, "ground_state": {"method": "r²SCAN", "program": "our DFT code", "energy_above_hull_meV_per_atom": 57, "magnetic_order": "none"}, "notes_on_the_results": {"notes": ["Part of Hf 5d lies far down, among the s bands, which pull its lower mark down to −9.3 eV, and can pull its centre too, which comes out at −3.63 eV, so neither is given as a value.", "Within 1.5 eV of the Fermi level the density of states, per eV and atom and averaged over about 0.1 eV, is highest (0.58) at +1.00 eV. It stays above half of that from +0.78 to +1.33 eV. Within 1.5 eV of the Fermi level it is lowest (0.19) at −0.25 eV."]}, "run_times": {"this_property": ["Our DFT code, r²SCAN single point with density of states (8 atoms, 13×13×13 k-mesh, 23×23×23 k-mesh for the density of states): 50 s on 16 vCPUs (AMD EPYC)."]}}